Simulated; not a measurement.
{"formula": "KCrP2S7", "space_group": "C2", "property": "effective masses", "method": {"name": "r²SCAN without spin–orbit coupling or phonons, as the bare bands' conductivity masses, averaged over each edge's carriers at 300 K", "program": "The DFT code and BoltzTraP2 26.3.1", "known_error": "We have no test on magnets or on bands as narrow as its electrons' and holes', whose masses depend strongly on the functional, and whose real carriers often hop as small polarons."}, "notes": ["A carrier's mass is the harmonic mean over directions.", "The distance to the next band is the least at one k-point, among the states within 0.1 eV of the edge.", "The moments are held in their order, which a real crystal may have lost at 300 K. Another order, even of nearly the same energy, can halve or double a heavy mass.", "Values are capped at 50 mₑ. A heavier mass is only rough, and the interpolation's noise can make it far too light.", "The remaining notes are on the crystal's structure and ground state.", "r²SCAN can choose the wrong magnetic order, or give one to a crystal that really has none."], "caution": "The crystal's structure or ground state is in some doubt; see the notes after the results.", "structure": {"cell": {"a": 8.581, "b": 9.698, "c": 6.406, "beta": 97.12}, "sites": [["K", "2a", 0, 0, 0], ["Cr", "2b", 0, 0.3949, 0.5], ["P", "4c", 0.2028, 0.7406, 0.5777], ["S", "2b", 0, 0.8685, 0.5], ["S", "4c", 0.1476, 0.5666, 0.7236], ["S", "4c", 0.1629, 0.3664, 0.2215], ["S", "4c", 0.1794, 0.2249, 0.6754]], "relaxed_in": "r²SCAN", "starting_structure": "a measured one from the Crystallography Open Database"}, "values": {"electron_mass_mₑ": 4.0, "electron_masses_by_direction_mₑ": {"along b": 1.5, "at 4° from the normal to the ab plane": 16, "at 4° from a": "over 50"}, "electron_density_of_states_mass_mₑ": 6.1, "effective_density_of_conduction_states_at_300_K_per_cm3": 3.8e+20, "distance_to_the_next_conduction_band_of_its_spin_eV": 0.08, "hole_mass_mₑ": 4.3, "hole_masses_by_direction_mₑ": {"at 8° from [101]": 2.1, "at 24° from [10−1]": 6.1, "along b": 16}, "hole_density_of_states_mass_mₑ": 3.9, "effective_density_of_valence_states_at_300_K_per_cm3": 1.9e+20, "distance_to_the_next_valence_band_of_its_spin_eV": 0.05}, "ground_state": {"method": "r²SCAN", "program": "dft", "energy_above_hull_meV_per_atom": 0, "magnetic_order": "antiferromagnetic"}, "notes_on_the_results": {"notes": ["Electrons: 1.49 mₑ along b, 16.2 at 4° from the normal to the ab plane and 58 at 4° from a, with a harmonic mean of 4.00. Their density-of-states mass, with all bands and valleys, is 6.09 mₑ. At the edge's own wavevector, the next band of its spin lies 0.25 eV higher. Among the states within 0.1 eV of the edge, that vertical distance falls to about 0.08 eV.", "The magnetic cell is twice as large as the crystal's primitive cell. That folds the bands, so the next band can be the same one, brought from another wavevector.", "The remaining notes are on the crystal's structure and ground state.", "Without a U, the gap in r²SCAN of a compound with moments on an open d shell can be several times too narrow."]}, "run_times": {"this_property": ["r²SCAN single point with band energies, 5 runs (22 atoms, 80 k-points, spin-polarised): from 37 s (bands at 38 k-points) to 2.1 min (bands at 320 k-points) on 16 vCPUs (AMD EPYC), summing to 8.1 min.", "BoltzTraP2, band interpolation and Boltzmann transport (22 atoms, 16 bands, 494 irreducible k-points): 6 s on 4 vCPUs (AMD EPYC).", "Together these used 2.2 vCPU-hours."]}}